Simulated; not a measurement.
{"formula": "LiPbCu2Cl6", "space_group": "C2", "property": "relaxed structure and formation energy", "method": {"name": "r²SCAN+U+rVV10 (U = 3 eV on Cu)", "program": "dft", "known_error": "On oxides, oxysalts and halides of mono- and divalent Cu in our tests, each left out of the fit of its elements' energies, it missed measured formation enthalpies by 0.02 eV per atom on average. Its competing phases and elements may have used any of our builds. Put on one zero, their energies agreed within 0.13 meV per atom in nine of ten, but about one magnetic run in fifty ended in another state."}, "notes": ["The values with spin–orbit coupling rest on a further run, with no atom moved and the spins started along c. All the others leave it out. In our tests on four compounds of Pb, formation energies lay 0.12 eV per atom below measured enthalpies on average without the coupling, and 0.03 below with it.", "The hull is built from a list of measured and predicted phases of these elements, in the same method. Most of those were relaxed by a learned potential and then loosely by DFT, which in a few left the potential's cell as it was.", "The energies of the metals with a U, and of O₂, F₂ and Cl₂, each have a shift that is fitted to measured formation enthalpies.", "A label such as Li1 counts that element's sites, in the structure's order.", "The formation energy is relative to bcc Li, fcc Pb, Cu's fitted energy and Cl₂'s fitted energy.", "Our list of phases has no other structure of this formula, so none was compared.", "In our tests on five chlorides and bromides, the gap in r²SCAN with a U was up to 1.5 eV too narrow.", "r²SCAN+U+rVV10 can choose the wrong magnetic order, or give one to a crystal that really has none.", "Where Cu is beyond divalent, the gap and the moments can be false: r²SCAN with a U gave both to LaCuO₃, whose films are paramagnetic metals (Wang et al., arXiv:2504.07369, 2025)."], "caution": "Some of these results are doubtful; see the notes after them.", "values": {"formation_energy_eV_per_atom": -1.116, "energy_above_hull_meV_per_atom": 89, "band_gap_eV": 0.17, "gap_is_direct": false, "least_direct_gap_eV": 0.22, "density_g_per_cm3": 3.92, "volume_Å3_per_atom": 23.48, "magnetic_order": "antiferromagnetic", "kind_of_order_is_decided_in_this_method": false, "net_moment_μB_per_formula_unit": 0.0, "formation_energy_with_spin_orbit_eV_per_atom": -1.085, "band_gap_with_spin_orbit_eV": 0.17, "dimensions_of_bonding": 3, "is_polar": true, "nearest_neighbours_Å": {"Cu–Cl": 2.22, "Li–Cl": 2.28, "Pb–Cl": 2.87}, "neighbours": {"Li1 and Li2": "4 Cl at 2.28 to 2.45 Å [LiCl₄, with angles of 96 to 151°]", "Pb1": "6 Cl (2 at 2.90, 2 at 2.92 and 2 at 2.93 Å)", "Pb2": "8 Cl (6 at 2.87 to 2.98 and 2 at 3.34 Å)", "Cu1 and Cu2": "4 Cl at 2.22 to 2.40 Å [CuCl₄, with angles of 99 to 146°]", "Cl1 and Cl2": "1 Cu at 2.40 Å, 1 Li at 2.42 to 2.45 Å and 2 Pb at 2.92 to 2.98 Å", "Cl3 and Cl4": "1 Cu at 2.26 to 2.28 Å, 1 Li at 2.28 to 2.31 Å and 1 Pb at 2.87 to 2.90 Å", "Cl5": "2 Cu at 2.25 and 2.28 Å (109° apart) and 1 Pb at 3.34 Å", "Cl6": "2 Cu at 2.22 and 2.26 Å (122° apart)"}, "shortest_distances_of_other_pairs_Å": {"Cu–Cu": 3.68, "Li–Pb": 3.69, "Pb–Cu": 3.98}, "lowest_mixture_of_other_formulas": [{"formula": "LiCu2Cl4", "space_group": "C2/c", "share_of_atoms": 0.7, "formation_energy_eV_per_atom": -1.127, "structure_is_from": "our own calculations"}, {"formula": "PbCl2", "space_group": "Pnma", "share_of_atoms": 0.3, "formation_energy_eV_per_atom": -1.389, "structure_is_from": "the Materials Project"}], "energy_above_that_mixture_meV_per_atom": 89}, "structure": {"cell": {"a": 12.998, "b": 10.599, "c": 7.256, "beta": 110.01}, "sites": [["Li", "2a", 0, 0, 0], ["Li", "2b", 0, 0.4294, 0.5], ["Pb", "2a", 0, 0.3673, 0], ["Pb", "2b", 0, 0.0662, 0.5], ["Cu", "4c", 0.1862, 0.7704, 0.4896], ["Cu", "4c", 0.1895, 0.665, 0.9749], ["Cl", "4c", 0.114, 0.151, 0.9095], ["Cl", "4c", 0.1181, 0.2835, 0.4026], ["Cl", "4c", 0.126, 0.4909, 0.7901], ["Cl", "4c", 0.1277, 0.9449, 0.2983], ["Cl", "4c", 0.1519, 0.8303, 0.7602], ["Cl", "4c", 0.1557, 0.6264, 0.2549]], "relaxed_in": "r²SCAN+U+rVV10 (U = 3 eV on Cu)", "before_relaxation": {"source": "a calculated one from the Alexandria database", "space_group": "C2/c", "cell": {"a": 13.129, "b": 11.901, "c": 7.133, "beta": 107.54}, "sites": [["Li", "4e", 0, 0.2268, 0.25], ["Pb", "4e", 0, 0.8847, 0.25], ["Cu", "8f", 0.1808, 0.431, 0.7336], ["Cl", "8f", 0.116, 0.2668, 0.5731], ["Cl", "8f", 0.1185, 0.0841, 0.1646], ["Cl", "8f", 0.1515, 0.4229, 0.0277]]}}, "notes_on_the_results": {"notes": ["A learned potential took the first steps in at least one of the crystal's relaxations, and DFT finished the one that gave this structure. No distortion of lower symmetry was looked for, except any that an order of spins or orbitals brings, so the crystal may be unstable against one.", "The crystal's relaxation began in space group C2/c with 20 atoms in the primitive cell, and didn't keep that symmetry.", "Through its 4 Cl, each Li shares edges with 3 Pb, and corners with 4 Cu. Through its 6 Cl, Pb1 shares edges with 3 Li and 2 Pb, and corners with 6 Cu. Through its 8 Cl, Pb2 shares edges with 3 Li, 2 Pb and 2 Cu, and corners with 6 Cu. Through its 4 Cl, Cu1 shares an edge with 1 Pb, and corners with 2 Li, 2 Pb and 2 Cu (Cu–Cl–Cu 109 to 122°). Through its 4 Cl, Cu2 shares corners with 2 Li, 4 Pb and 2 Cu (Cu–Cl–Cu 109 to 122°).", "The magnetic order is undecided, since the lowest states are too close to rank with confidence.", "Occupations of the d shells' natural orbitals, out of 1 for each spin, with U = 3 eV on Cu: Cu2, majority 1.00 × 2, 0.99 × 3 and minority 1.00 × 2, 0.99, 0.98, 0.79; Cu1, majority 1.00 × 4, 0.99 and minority 1.00 × 3, 0.99, 0.60.", "The electrons with a U may settle in several states, and this is the lowest that a search found in this cell.", "The band gap is indirect, from the zone-boundary point k = (1, 0, 0) to the zone-boundary point k = (0.5, 0.5, −0.5). The least direct gap lies at the zone-boundary point k = (0.5, 0.5, −0.5). Here k is in the reciprocal axes of the conventional cell.", "Spin–orbit coupling changes the gap by at most a third, and on average narrows the direct gaps by under a third of the least one, so the bands are taken not to be inverted by it."]}, "run_times": {"relaxation_and_ground_state": ["The learned potential PET-MAD, first guess at the structure, which DFT may not use (20 atoms): 12 s on 4 vCPUs (AMD EPYC).", "r²SCAN+U+rVV10 single point, 39 runs: from 8 s (20 atoms, 24 k-points, spin-polarised) to 3.1 min (40 atoms, 120 k-points, spin-polarised) on 16 vCPUs, summing to 22 min.", "r²SCAN+U+rVV10 search for the lowest filling of the orbitals, 5 runs (20 atoms, 9 k-points, spin-polarised, light settings): 4.9 to 8.7 min each on 4 vCPUs (Intel Xeon), summing to 35 min.", "r²SCAN+U+rVV10 search for the lowest filling of the orbitals, 2 runs (40 atoms, 4 k-points, spin-polarised, light settings): 51 s to 3.5 min each on 16 vCPUs (Intel Xeon).", "r²SCAN+U+rVV10 relaxation, 7 runs (spin-polarised): from 27 s (20 atoms, 32 k-points, 2 steps) to 1.7 min (20 atoms, 90 k-points, 12 steps) on 16 vCPUs, summing to 7.6 min.", "r²SCAN+U+rVV10 single point, 9 runs (spin-polarised): from 14 s (20 atoms, 24 k-points) to 12 min (40 atoms, 120 k-points) on 16 vCPUs (Intel Xeon), summing to 37 min.", "r²SCAN+U+rVV10 single point (20 atoms, 24 k-points, spin-polarised): 73 s on 4 vCPUs (Intel Xeon).", "r²SCAN+U+rVV10 relaxation, 5 runs (spin-polarised): from 53 s (20 atoms, 45 k-points, 2 steps) to 4.1 min (40 atoms, 30 k-points, 2 steps) on 16 vCPUs (Intel Xeon), summing to 11 min.", "r²SCAN+U+rVV10 single point with band energies, 4 runs (20 atoms, spin-polarised): from 55 s (30 k-points, bands at 19 k-points) to 4.3 min (80 k-points, bands at 184 k-points) on 16 vCPUs (Intel Xeon), summing to 8.1 min.", "r²SCAN+U+rVV10+SOC single point with band energies, 2 runs (20 atoms, 30 k-points): 8.3 min (bands at 19 k-points) and 48 min (with a search for the band edges over many further k-points) on 16 vCPUs (Intel Xeon).", "Together these used 41 vCPU-hours."]}}